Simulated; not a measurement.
{"formula": "TbRh2Si2", "space_group": "I4/mmm", "property": "electric field gradients and quadrupole couplings", "method": {"name": "r²SCAN", "program": "our DFT code", "known_error": "In our tests on 74 crystals, 83 quadrupole couplings of various elements lay typically 10% from the measured ones, and within 25% four times in five, though small ones can be far off."}, "notes": ["The gradients are for atoms at rest. Vzz is the tensor's principal value of largest size.", "In our tests on five metals of lanthanides with 4f in the core, each relaxed in both codes, our DFT code's and VASP's gradients at atoms other than the lanthanide and Pt differed by up to a quarter, and small ones and their asymmetries by more.", "The remaining notes are on the crystal's structure and ground state.", "Tb is calculated as trivalent, with its 4f electrons held in the core, so their moment and levels are left out. Its PAW file is pslibrary's, regenerated with an added f projector that was set by agreement with VASP."], "caution": "Some of these results are doubtful; see the notes after them.", "values": {"sites": {"Tb": {"Vzz_1e21_V_per_m2": null}, "Rh": {"Vzz_1e21_V_per_m2": -1.57, "asymmetry": 0.0, "Vzz_axis": "along c"}, "Si": {"Vzz_1e21_V_per_m2": 0.84, "asymmetry": 0.0}}}, "structure": {"cell": {"a": 4.041, "c": 9.962}, "sites": [["Tb", "2a", 0, 0, 0], ["Rh", "4d", 0, 0.5, 0.25], ["Si", "4e", 0, 0, 0.3774]], "relaxed_in": "r²SCAN", "starting_structure": "a measured one from the Crystallography Open Database"}, "ground_state": {"method": "r²SCAN", "program": "our DFT code", "energy_above_hull_meV_per_atom": 0, "magnetic_order_without_4f_moments": "none"}, "notes_on_the_results": {"notes": ["In 10²¹ V/m², Vzz comes out as −6.94 (asymmetry 0.00) at Tb. That isn't given as a value, since the 4f electrons are frozen as a round shell, which leaves out their own gradient.", "By Löwdin's projections, Rh's d orbitals hold 8.37 electrons, and dxy + dx²−y² − (dxz + dyz)/2 − dz² is −0.11, with z along the axis of Vzz. These counts move charge from anions to cations, so they compare only between sites with like neighbours, and to about 0.03 electron. A positive imbalance makes Vzz more positive, but uneven p orbitals, which aren't counted, often outweigh it.", "At Si, a coarser mesh of k-points may change the gradient by up to a quarter, or by 0.04 × 10²¹ V/m² where it is small."]}, "run_times": {"this_property": ["Our DFT code, r²SCAN single point with electric field gradients, 2 runs (5 atoms): 12 s (2,304 k-points) and 19 s (4,800 k-points) on 4 vCPUs (AMD EPYC).", "Our DFT code, r²SCAN single point (5 atoms, 1,125 k-points): 9 s on 4 vCPUs (AMD EPYC).", "Together these used 2.7 vCPU-minutes."]}}